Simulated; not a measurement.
{"formula": "LiAsSe2", "space_group": "Cc", "property": "point defect", "of": {"defect": "Se vacancy", "site": ["Se", "4a", 0.0136, 0.2634, 0.5193]}, "method": {"name": "r²SCAN supercell at one k-point, searched from several starting structures in PBEsol, corrected for its size, and set against HSE06's band edges", "program": "VASP 6.6.1, with our DFT code for the band edges and the permittivity, and pydefect 0.10.1 for the correction", "known_error": "Seven anion vacancies' levels were 0.6 eV from measured ones on average; formation energies were 0.5 eV off for Schottky and Frenkel pairs, nearly all in halides, and a like calculation of neutral oxygen vacancies was 0.8 eV off."}, "notes": ["Only the nearest neighbours are listed, so longer bonds may be left out."], "caution": "Some of these results are doubtful; see the notes after them.", "structure": {"cell": {"a": 12.48, "b": 5.612, "c": 5.637, "beta": 112.72}, "sites": [["Li", "4a", 0, 0.2323, 0], ["As", "4a", 0.2155, 0.283, 0.6711], ["Se", "4a", 0.0136, 0.2634, 0.5193], ["Se", "4a", 0.2574, 0.2869, 0.2768]], "relaxed_in": "r²SCAN", "starting_structure": "a measured one from the Crystallography Open Database"}, "values": {"host_band_gap_eV": 1.28, "stable_charges": [2, 1, 0], "further_charges_may_be_stable": true, "transition_levels": [{"charges": "+2/+1", "above_valence_band_eV": 0.5, "below_conduction_band_eV": 0.78}, {"charges": "+1/0", "above_valence_band_eV": 1.13, "below_conduction_band_eV": 0.16}], "formation_energy_with_fermi_level_at_valence_band_top_eV": {"+2": -0.18, "+1": 0.32, "0": 1.45}, "formation_energy_with_fermi_level_in_mid_gap_eV": 0.96, "growth_for_these_energies": {"favours_the_defect": "most", "chemical_potentials_from_elements_at_0_K_eV": {"Se": -0.27}, "in_equilibrium_with": ["elemental As", "solid Li₂Se from the Materials Project"]}, "opposite_growth": {"chemical_potentials_from_elements_at_0_K_eV": {"Se": 0.0}, "in_equilibrium_with": ["elemental Se"], "adds_to_formation_energy_eV": 0.27}, "unpaired_electrons": {"+2": 0, "+1": 1, "0": 0}}, "ground_state": {"method": "r²SCAN", "program": "our DFT code", "energy_above_hull_meV_per_atom": 0, "magnetic_order": "none"}, "notes_on_the_results": {"notes": ["Charges from +2 to 0 were calculated, in a supercell of 48 atoms whose images lie 10.7 Å apart. There, at one mean-value k-point, away from Γ, VASP relaxed ten defect structures with PBEsol, and then, with r²SCAN, the best at each charge that the defect held. A relaxation stops, often at its first step in the second functional, once it is predicted to gain under 4 meV more in the first or 8 meV in the second, and that gain is counted. One that runs out of steps may have up to 50 meV left. The size correction (after Kumagai and Oba) uses a static permittivity of 10.9 to 18.7 by axis. Of two sites it is on the one that is lowest at a charge of +2, by 0.40 eV in PBEsol. Its other charges were started only there, and on another site its levels may differ.", "Aligned by the mean electrostatic potential, HSE06's valence-band top lies 0.21 eV below r²SCAN's, and its conduction-band bottom 0.15 eV above r²SCAN's, whose gap is 0.92 eV with the supercell's settings. Unless it is said below, a deep level stays put while those edges move, so its depth changes by that edge's shift.", "At a charge of 0 the electron has a wide orbital made of the band's own states, so that electron's energy is counted from the conduction-band bottom, and moves with it from r²SCAN to HSE06.", "At a charge of +2, one As atom nearby moves 1.0 Å away from the site, and then has 3 Se at 2.39 to 2.48 Å. At a charge of +1, with one unpaired electron and 65% of the atoms' spin on one As, its nearest As (at first 2.33 Å away) moves about 0.15 Å inwards, and its 3 nearest Li (at first 2.79 to 2.83 Å away) move about 0.3 Å outwards. At a charge of 0, its nearest As (at first 2.33 Å away) moves about 0.4 Å inwards, and its 3 nearest Li (at first 2.79 to 2.83 Å away) move about 0.3 Å outwards.", "At a charge of +2 the defect can capture an electron from the conduction-band bottom, which frees 0.78 eV. Its luminescence isn't settled, since with the atoms held the charge of +1 didn't stay on the defect, so these numbers are only for information. The atoms then move, by 10.8 amu^½ Å in mass-weighted distance, and give 0.51 eV to phonons, so the emission peaks at 0.27 eV. Of that relaxation, 0.03 eV is the correction for the cell's size, mostly for the ions' polarisation beyond it. The motion and its forces are only those within the cell. By the forces that set off that motion, the phonons' mean energy is 9 meV, and so the Huang–Rhys factor is 56. That makes the band 0.16 eV wide at half its height in the cold, and 0.38 eV at 300 K. The two states' parabolas cross 0.04 eV up, which is the classical barrier to capture without light. Any error in HSE06's gap passes into these energies.", "No run was made at a negative charge, since the search stops where PBEsol shows no level of the defect's own for more electrons, so such a state isn't ruled out.", "With the Fermi level at the conduction-band bottom, As on Se's site and a distant vacancy of As together cost 0.7 eV less, so there this vacancy may turn into such a pair.", "With the Fermi level less than 0.09 eV above the valence-band top its energy is below zero, so it would form until it had pushed the Fermi level back.", "The remaining notes are on the crystal's structure and ground state.", "Learned potentials relaxed some other structures of this formula and put them higher, and DFT didn't calculate them, so one may still be lower.", "At its size, the gap in r²SCAN is typically 20 to 40% too narrow, by our tests, and can be under half the real one."]}, "run_times": {"this_property": ["Our DFT code, r²SCAN single point (8 atoms, 48 k-points): 11 s on 4 vCPUs (AMD EPYC).", "Our DFT code, HSE06 single point with band energies (8 atoms, 100 k-points, bands at 3 k-points): 2.2 min on 16 vCPUs (AMD EPYC).", "Our DFT code, r²SCAN single point with band energies (8 atoms, 5×5×5 k-mesh, bands at 4 k-points): 14 s on 4 vCPUs (AMD EPYC).", "Our DFT code, r²SCAN DFPT Γ-point phonons, permittivity and Born charges with their ground state (8 atoms, 128 k-points, 432-point k-mesh for the density and further k-points of its own for the field's response): 2.6 min on 16 vCPUs (AMD EPYC).", "pydefect, finite-size charge corrections, 9 runs: 2 to 3 s each on 4 vCPUs, summing to 19 s.", "Its runs, timed or not, include those on the perfect crystal, and any on an element, but not those behind its hull of competing phases."]}}